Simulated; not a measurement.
{"formula": "Zr3TiN", "space_group": "C2/m", "property": "magnetic moments under pressure", "method": {"name": "r²SCAN, from cells of slightly less and more volume with the shape and atoms relaxed, at 0 K", "program": "dft", "known_error": "In our tests of r²SCAN on three strongly magnetic metals, the net moment's fall with pressure was within 12% of the measured one in two of them, but three times too small in YFe₂, and in 29 crystals whose d ln m/d ln V was 1 or more, another meta-GGA found no magnetic order in half, and typically differed by a factor of two in the rest."}, "notes": ["The remaining notes are on the crystal's structure and ground state.", "r²SCAN can give a metal moments that are too large, or that the real one lacks, and can choose the wrong order."], "caution": "Some of these results are doubtful; see the notes after them.", "structure": {"cell": {"a": 7.331, "b": 10.107, "c": 6.07, "beta": 124.83}, "sites": [["Zr", "4i", 0.0729, 0, 0.3114], ["Zr", "8j", 0.2488, 0.2243, 0.7525], ["Ti", "4i", 0.4357, 0, 0.1745], ["N", "4i", 0.2581, 0, 0.7589]], "relaxed_in": "r²SCAN", "starting_structure": "a calculated one from the Alexandria database"}, "values": {"log_moment_slope_with_log_volume": 2.67, "hydrostatic_bulk_modulus_GPa": 111}, "ground_state": {"method": "r²SCAN", "program": "dft", "energy_above_hull_meV_per_atom": 76, "magnetic_order": "antiferromagnetic", "kind_of_order_is_decided_in_this_method": false}, "notes_on_the_results": {"notes": ["With 2% less and more volume (steps of 0.02 in ln V), and the shape and atoms relaxed, in the same magnetic order, the pressure changes by +2.29 and −2.14 GPa, which is a bulk modulus of 111 GPa. Each 1% of volume changes a by 0.17%, b by 0.39% and c by 0.40%, and the angles too.", "The integral of the spin density's size, which is 0.19 μB per atom, changes by −5.71% when squeezed and by +4.96% when stretched, so d ln m/d ln V is 2.67.", "Its elastic constants didn't settle whether the structure is mechanically stable, and these results are for it with its symmetry kept.", "The remaining notes are on the crystal's structure and ground state.", "The magnetic order is undecided, since the lowest states are too close to rank with confidence."]}, "run_times": {"this_property": ["r²SCAN relaxation in a fixed cell, 9 runs (20 atoms, 240 k-points, spin-polarised): from 57 s (2 steps) to 1.9 min (4 steps) on 16 vCPUs (AMD EPYC), summing to 13 min."]}}